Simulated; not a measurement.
{"property": "energy of a planar fault", "host": "AlP", "host_structure": "zinc-blende", "fault": "antiphase boundary on (1 1 0)", "series": ["The antiphase boundary on (1 1 0) in zinc-blende crystals", "Planar faults in zinc-blende AlP"], "definition": "The energy is the excess over the perfect crystal, for each unit of the fault's area. The two elements change places across the boundary, so that as built like atoms bond, as many of each. As it relaxed, its two sides moved 0.5 Å sideways from the ideal structure's.", "method": "r²SCAN, with plane waves and PAW, in a periodic cell of 60 atoms with no vacuum, and two boundaries in its 58 Å. The learned potential PET-MAD relaxed 4 shaken starts, and 4 in cells doubled in the plane. r²SCAN relaxed the ideal structure, the potential's lowest and a shake of the best, with the atoms and the cell's third vector free. No atom was added or removed. The plane waves faded out smoothly about a cutoff of 300 eV, with Gaussian smearing of 0.01 eV, and energies are taken to zero width. It was relaxed on 7×5×1 k-points, and its energy is on 12×9×1. The DFT code's search for lower electronic states ran on each final structure, and included magnetic ones. HSE06, PBEsol and LDA repeated it as single points on r²SCAN's structures, at 300, 300 and 300 eV. The structures were scaled by 0.998 for PBEsol and 0.992 for LDA, which brings the pure host to that functional's own volume. HSE06 took the coarser mesh, and its energies add r²SCAN's change from that to the finer one. TASK gave band edges alone. There is no spin–orbit coupling, and no vibration or temperature. Neighbours are listed out to 2.89 Å, or to 1.22 times the nearest one's distance if that is more.", "known_errors": "Boundaries of this sort haven't been checked against measurements. Cells half as long again moved 14 faults' energies by 1.2 mJ/m² (0.5%) on average, and at most by 9 (2.5%). A search with about three times the starts changed none of 19 boundaries drawn at random.", "fault_energy_mJ_per_m2": {"r2SCAN": 1168, "HSE06": 1116, "PBEsol": 1021, "LDA": 1039}, "agreement": "The methods agree on the sign. They span 147, or 14% of their mean size.", "band_edges": {"about": "These are one-electron levels of the repeated cell, with no exciton. Each shift is from the perfect crystal's edge, aligned by the atoms' potentials midway between faults, and a narrowing over the gap means that the bands overlap. r²SCAN looked for the edges at the crystal's valleys and along lines of the plane's zone, and the other functionals took its best k-points, which are in the cell's first two reciprocal vectors. A share is a level's within 4 Å of a fault's middle, where 27% of the atoms lie. A level that the fault binds weakly or repels depends on the faults' spacing. A shift away from the gap comes from the repetition, and a lone fault has none. Against 12 measured falls of an exciton's energy at stacking faults, HSE06's narrowing had a median error of 23% (0.03 eV). It was within 15% for six of seven faults in 4H-SiC and 78% too large for the (4,1) fault, and 31 to 52% too small in GaN, ZnO and GaAs. Other boundaries' levels weren't checked. Cells half as long again moved five narrowings by 0.02 eV (14%) on average, and more than doubled 3C-SiC's, which is polar.", "HSE06": {"perfect_gap_eV": 2.281, "narrowing_eV": 0.71, "last_filled_level": {"shift_eV": 0.64, "share_near_a_fault": 0.75, "k_in_the_plane": [0.0, 0.0]}, "first_empty_level": {"shift_eV": -0.07, "share_near_a_fault": 0.45, "k_in_the_plane": [0.5, 0.0]}}, "r2SCAN": {"perfect_gap_eV": 1.925, "narrowing_eV": 0.719, "last_filled_level": {"shift_eV": 0.646, "share_near_a_fault": 0.75, "k_in_the_plane": [0.0, 0.0]}, "first_empty_level": {"shift_eV": -0.073, "share_near_a_fault": 0.46, "k_in_the_plane": [0.5, 0.0]}}, "TASK": {"perfect_gap_eV": 2.48, "narrowing_eV": 0.91, "last_filled_level": {"shift_eV": 0.82, "share_near_a_fault": 0.8, "k_in_the_plane": [0.0, 0.0]}, "first_empty_level": {"shift_eV": -0.09, "share_near_a_fault": 0.49, "k_in_the_plane": [0.5, 0.0]}}, "agreement_on_the_narrowing": "The methods agree on the sign. They span 0.2, or 26% of their mean size."}, "at_the_fault_r2SCAN": {"energy_for_each_cell_of_the_plane_meV": 1547.2, "area_of_that_cell_ang2": 21.22, "on_the_coarser_mesh_mJ_per_m2": 1168, "expansion_along_the_normal_ang": 0.072, "nearest_inequivalent_atoms": [{"element": "Al", "height_ang": -4.9, "neighbours_ang": "1 P at 2.355, 1 P at 2.366, 2 P at 2.371"}, {"element": "P", "height_ang": -4.85, "neighbours_ang": "2 Al at 2.371, 2 Al at 2.383"}, {"element": "P", "height_ang": -2.99, "neighbours_ang": "1 Al at 2.355, 3 Al at 2.365"}, {"element": "Al", "height_ang": -2.91, "neighbours_ang": "2 P at 2.365, 1 P at 2.384, 1 P at 2.411"}, {"element": "P", "height_ang": -0.99, "neighbours_ang": "1 P at 2.231, 2 Al at 2.402, 1 Al at 2.411"}, {"element": "Al", "height_ang": -0.97, "neighbours_ang": "1 P at 2.366, 2 P at 2.402, 1 Al at 2.539"}]}, "starts_on_the_coarser_mesh_r2SCAN": [{"start": "the ideal structure", "atoms": 60, "energy_mJ_per_m2": 1168, "sideways_move_from_the_ideal_ang": 0.51, "ended": "as the one given"}, {"start": "the potential's lowest", "atoms": 60, "energy_mJ_per_m2": 1168, "sideways_move_from_the_ideal_ang": 0.52}, {"start": "a shake of the best", "atoms": 60, "energy_mJ_per_m2": 1168, "sideways_move_from_the_ideal_ang": 0.52}], "perfect_crystal_r2SCAN": {"space_group": "F-43m (216)", "unstrained_cell_to_which_the_indices_refer": {"a_ang": 5.478, "b_ang": 5.478, "c_ang": 5.478, "alpha": 90.0, "beta": 90.0, "gamma": 90.0}, "bulk_modulus_at_fixed_shape_and_sites_GPa": 90, "unstrained_gap_eV": 1.92, "atoms": [{"element": "Al", "neighbours_ang": "4 P at 2.372", "bader_charge_e": 2.21}, {"element": "P", "neighbours_ang": "4 Al at 2.372", "bader_charge_e": -2.21}]}, "structure_r2SCAN": {"space_group": "Pmma (51)", "cell_ang": [[3.874, 0.0, 0.0], [0.0, 5.478, 0.0], [0.0, 0.0, 58.249]], "atoms_ang": ["Al 1.937 2.994 0.892", "P 0.000 4.364 0.897", "Al 0.000 0.255 2.836", "P 1.937 1.624 2.827", "Al 1.937 2.995 4.759", "P 0.000 4.365 4.778", "Al 0.000 0.257 6.720", "P 1.937 1.625 6.690", "Al 1.937 2.999 8.617", "P 0.000 4.365 8.669", "Al 0.000 0.273 10.609", "P 1.937 1.627 10.531", "Al 1.937 2.868 12.546", "P 0.000 4.288 12.525", "P 0.000 -0.180 14.514", "Al 1.937 1.241 14.494", "P 1.937 2.481 16.509", "Al 0.000 3.835 16.430", "P 0.000 -0.257 18.370", "Al 1.937 1.110 18.423", "P 1.937 2.483 20.350", "Al 0.000 3.852 20.319", "P 0.000 -0.257 22.262", "Al 1.937 1.114 22.281", "P 1.937 2.485 24.213", "Al 0.000 3.854 24.204", "P 0.000 -0.255 26.143", "Al 1.937 1.115 26.147", "P 1.937 2.485 28.082", "Al 0.000 3.854 28.082", "P 0.000 -0.255 30.021", "Al 1.937 1.115 30.017", "P 1.937 2.485 31.951", "Al 0.000 3.854 31.960", "P 0.000 -0.257 33.902", "Al 1.937 1.114 33.883", "P 1.937 2.483 35.814", "Al 0.000 3.852 35.845", "P 0.000 -0.257 37.794", "Al 1.937 1.110 37.741", "P 1.937 2.481 39.655", "Al 0.000 3.835 39.734", "P 0.000 -0.180 41.650", "Al 1.937 1.241 41.670", "Al 1.937 2.868 43.618", "P 0.000 4.288 43.639", "Al 0.000 0.273 45.554", "P 1.937 1.627 45.633", "Al 1.937 2.999 47.547", "P 0.000 4.365 47.494", "Al 0.000 0.257 49.444", "P 1.937 1.625 49.474", "Al 1.937 2.995 51.405", "P 0.000 4.365 51.386", "Al 0.000 0.255 53.328", "P 1.937 1.624 53.337", "Al 1.937 2.994 55.272", "P 0.000 4.364 55.267", "Al 0.000 0.254 57.206", "P 1.937 1.623 57.206"]}, "run_times": ["r²SCAN relaxation of the perfect crystal, in the DFT code (2 atoms): 7 s on 8 vCPUs (AMD EPYC).", "a search of a boundary's structures on the learned potential PET-MAD (60 atoms): 56 s on 16 vCPUs (AMD EPYC).", "r²SCAN relaxation of a fault, with single points of it and of the perfect crystal, in the DFT code (60 atoms): 564 s on 16 vCPUs (Intel Xeon).", "HSE06 single points on r²SCAN's structures, in the DFT code (60 atoms): 522 s on 16 vCPUs (Intel Xeon 6975P-C).", "PBEsol search for the perfect crystal's volume, in the DFT code (2 atoms): 6 s on 8 vCPUs (Intel Xeon).", "PBEsol single points on r²SCAN's structures, in the DFT code (60 atoms): 113 s on 16 vCPUs (AMD EPYC 9755).", "LDA search for the perfect crystal's volume, in the DFT code (2 atoms): 8 s on 8 vCPUs (Intel Xeon).", "LDA single points on r²SCAN's structures, in the DFT code (60 atoms): 76 s on 16 vCPUs (AMD EPYC 9755).", "TASK single points on r²SCAN's structures, in the DFT code (60 atoms): 364 s on 16 vCPUs (Intel Xeon 6975P-C)."]}